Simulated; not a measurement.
{"formula": "K2SnCl4·H2O", "space_group": "Pnma", "property": "surface energy and band edges", "of": {"face": "(0 1 1)", "termination": "K, with ClH at 0.26 Å beneath it as cut"}, "method": {"name": "r²SCAN on a slab, with HSE06 for the band edges that are marked so", "program": "dft", "known_error": "In our tests on ten faces, ionisation energies were on average 0.4 eV off in HSE06 and 0.8 in r²SCAN, and up to 1.1 and 1.7 too low (MgO), and seven faces' affinities 0.3 and 0.4 eV off on average, and up to 0.9 and 1.2; the surface energy is untested."}, "notes": ["The cut breaks 5.4 K–Cl (3.23 to 3.24 Å) and 2.7 K–O (2.80 Å) bonds per nm², for the two new faces together.", "The slab is bare and stoichiometric. A learned potential (PET-OMat) chose its cut and starting positions, from which r²SCAN relaxed it, with its middle held. A reconstruction may have been missed.", "The values leave out spin–orbit coupling.", "The remaining notes are on the crystal's structure and ground state.", "The gap in r²SCAN is typically 20 to 30% too narrow, by our tests."], "caution": "Some of these results are doubtful; see the notes after them.", "structure": {"cell": {"a": 11.996, "b": 9.142, "c": 8.309}, "sites": [["K", "8d", 0.1856, 0.0189, 0.1411], ["Sn", "4c", 0.012, 0.25, 0.4923], ["O", "4c", 0.0434, 0.25, 0.0568], ["H", "4c", 0.0482, 0.25, 0.9405], ["H", "4c", 0.4639, 0.25, 0.4201], ["Cl", "4c", 0.27, 0.25, 0.4088], ["Cl", "4c", 0.3068, 0.25, 0.9024], ["Cl", "8d", 0.0564, 0.0544, 0.7062]], "relaxed_in": "r²SCAN", "starting_structure": "a measured one from the Crystallography Open Database", "slab": {"atoms": 120, "thickness_A": 18.4, "surface_cell": {"a": 12.0, "b": 12.35, "gamma": 90.0}}}, "values": {"surface_energy_J_per_m2": 0.14, "ionisation_energy_eV": 5.78, "electron_affinity_eV": 1.63, "ionisation_energy_hse06_eV": 6.14, "electron_affinity_hse06_eV": 1.44, "gap_at_face_eV": 4.15, "tensile_surface_stress_averaged_over_directions_N_per_m": 0.1, "outer_atoms_move_out_from_slab_middle_A": {"K": -0.23}}, "ground_state": {"method": "r²SCAN", "program": "dft", "energy_above_hull_meV_per_atom": 0, "magnetic_order": "none"}, "notes_on_the_results": {"notes": ["The face is weakly bound and r²SCAN lacks long-range dispersion forces, so its surface energy may be too low."]}, "run_times": {"this_property": ["The learned potential PET-OMat, first guess at the structure, which DFT may not use (40 atoms): 11 s on 4 vCPUs (Intel Xeon).", "The learned potential PET-OMat, screening and relaxations of candidate slabs, 4 runs: from 2.9 min (at most 128 atoms, 1 face) to 17 min (at most 128 atoms, 13 faces) on 16 vCPUs, summing to 31 min.", "r²SCAN relaxation in a fixed cell, 9 runs (4 k-points, cell with vacuum): from 31 s (40 atoms, 7 steps) to 1.7 min (120 atoms, 7 steps) on 16 vCPUs (AMD EPYC), summing to 11 min.", "r²SCAN single point, 14 runs: from 11 s (40 atoms, 3×3×3 k-mesh) to 72 s (120 atoms, 6 k-points, cell with vacuum) on 16 vCPUs, summing to 7.4 min.", "r²SCAN single point, 3 runs (40 atoms): from 29 s (18 k-points) to 35 s (4 k-points, cell with vacuum) on 4 vCPUs (AMD EPYC), summing to 95 s.", "r²SCAN single point with band energies, 4 runs (cell with vacuum): from 59 s (80 atoms, 9 k-points, bands at 14 k-points) to 2.5 min (120 atoms, 6 k-points, bands at 12 k-points) on 16 vCPUs (AMD EPYC), summing to 7.3 min.", "r²SCAN single point with band energies (40 atoms, 8 k-points, bands at 1 k-point): 21 s on 4 vCPUs (AMD EPYC).", "HSE06 single point with band energies (40 atoms, 8 k-points, bands at 4 k-points): 34 s on 32 vCPUs (AMD EPYC).", "HSE06 single point, 4 runs (cell with vacuum): from 56 s (40 atoms, 4 k-points) to 3.0 min (80 atoms, 4 k-points) on 16 vCPUs (AMD EPYC), summing to 8.0 min.", "Together these used 18 vCPU-hours.", "These runs were for 5 cuts of its faces together."]}}